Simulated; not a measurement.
{"formula": "MgWO3(TeO3)", "space_group": "R3", "property": "Bader charges", "method": {"name": "r²SCAN+rVV10, with Bader's analysis of the density", "program": "our DFT code", "known_error": "In our tests on over 100 crystals, our DFT code's and VASP's mean charges of an element differed by 0.01 e in the median, and by about 0.3 e at most, in perchlorates, where our DFT code's match a calculation with all the electrons."}, "notes": ["Sites are numbered by element in the order of the structure's list, and are given only where an element's atoms differ by 0.05 e or more.", "A Bader charge is not an oxidation state: in a salt it's usually smaller, and in an alloy it also counts how the atoms share the space.", "Our own script averages the atoms' charges, and gives any maximum of the density on a bond between two like atoms of a non-metal or metalloid to those atoms.", "The values leave out spin–orbit coupling.", "The remaining notes are on the crystal's structure and ground state.", "In a wide-gap oxide of Ti, V, Nb, Ta, Mo or W, the gap in r²SCAN+rVV10 is typically 0 to 15% below the measured edge of absorption, by our tests."], "caution": "The crystal's structure or ground state is in some doubt; see the notes after the results.", "values": {"mean_charges_e": {"Mg": 1.76, "W": 3.03, "Te": 2.48, "O": -1.21}, "charges_of_unlike_sites_e": {"O1": -1.31, "O2": -1.11}, "mean_basin_volumes_Å3": {"Mg": 4.5, "W": 9.3, "Te": 17.1, "O": 15.5}}, "structure": {"cell": {"a": 5.171, "c": 16.137}, "sites": [["Mg", "3a", 0, 0, 0], ["W", "3a", 0, 0, 0.3065], ["Te", "3a", 0, 0, 0.7838], ["O", "9b", 0.003, 0.3542, 0.0609], ["O", "9b", 0.05, 0.7098, 0.9253]], "relaxed_in": "r²SCAN+rVV10", "starting_structure": "a calculated one from the Materials Project"}, "ground_state": {"method": "r²SCAN+rVV10", "program": "our DFT code", "energy_above_hull_meV_per_atom": 114, "magnetic_order": "none"}, "notes_on_the_results": {"notes": ["The remaining notes are on the crystal's structure and ground state.", "Learned potentials relaxed some other structures of this formula and put them higher, and DFT didn't calculate them, so one may still be lower."]}, "run_times": {"this_property": ["Our DFT code, r²SCAN+rVV10 single point with Bader charges (9 atoms, 7×7×7 k-mesh): 26 s on 4 vCPUs (AMD EPYC)."]}}